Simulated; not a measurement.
{"formula": "Bi2ZrS5", "space_group": "Cmcm", "property": "effective masses", "method": {"name": "r²SCAN+rVV10 without spin–orbit coupling or phonons, as the bare bands' conductivity masses, averaged over each edge's carriers at 300 K", "program": "The DFT code and BoltzTraP2 26.3.1", "known_error": "Without spin–orbit coupling, masses in compounds of Tl, Pb, Bi, Po or At can be far off, and in our tests on two lead chalcogenides were about four times the measured ones or more."}, "notes": ["A carrier's mass is the harmonic mean over directions.", "The distance to the next band is the least at one k-point, among the states within 0.1 eV of the edge.", "Spin–orbit coupling on its heavy atoms can change the masses markedly.", "Coordinates of k are in the reciprocal axes of the conventional cell.", "The remaining notes are on the crystal's structure and ground state.", "Without spin–orbit coupling, the gap in r²SCAN+rVV10 of a compound of Pb, Bi or Po can be far wider than the real one, as it is in PbTe and Bi₂Te₃.", "With spin–orbit coupling a gap in r²SCAN+rVV10 is usually too narrow, so it needn't be nearer the real one than the gap without."], "values": {"electron_mass_mₑ": 0.78, "electron_masses_by_direction_mₑ": {"along a": 0.38, "along b": 1.1, "along c": 3.8}, "electron_density_of_states_mass_mₑ": 1.3, "effective_density_of_conduction_states_at_300_K_per_cm3": 3.7e+19, "conduction_bottom_at": "zone-boundary point k = (0, 1, 0)", "distance_to_the_next_conduction_band_eV": 0.0, "hole_mass_mₑ": 0.68, "hole_masses_by_direction_mₑ": {"along a": 0.38, "along c": 0.66, "along b": 4.0}, "hole_density_of_states_mass_mₑ": 1.9, "effective_density_of_valence_states_at_300_K_per_cm3": 6.6e+19, "valence_top_at": "near k = (0.55, 0.09, 0)", "distance_to_the_next_valence_band_eV": 0.34}, "structure": {"cell": {"a": 5.304, "b": 13.257, "c": 12.836}, "sites": [["Bi", "8f", 0, 0.144, 0.0605], ["Zr", "4c", 0, 0.8027, 0.25], ["S", "4c", 0, 0.2697, 0.25], ["S", "8f", 0, 0.0532, 0.6235], ["S", "8f", 0, 0.3106, 0.5859]], "relaxed_in": "r²SCAN+rVV10", "starting_structure": "a calculated one from the Alexandria database"}, "ground_state": {"method": "r²SCAN+rVV10", "program": "dft", "energy_above_hull_meV_per_atom": 120, "magnetic_order": "none"}, "run_times": {"this_property": ["r²SCAN+rVV10 single point with band energies, 6 runs (16 atoms, 24 k-points): from 8 s (bands at 34 k-points) to 32 s (bands at 320 k-points) on 16 vCPUs (AMD EPYC), summing to 2.2 min.", "r²SCAN+rVV10 single point with band energies (16 atoms, 24 k-points, bands at 1 k-point): 11 s on 4 vCPUs (AMD EPYC).", "BoltzTraP2, band interpolation and Boltzmann transport (16 atoms, 4 bands, 684 irreducible k-points): 13 s on 4 vCPUs (Intel Xeon).", "Together these used 37 vCPU-minutes."]}}